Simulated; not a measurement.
{"formula": "La2SiO5", "space_group": "P2_1/c", "property": "spin–orbit splittings at the band edges", "method": {"name": "r²SCAN with spin–orbit coupling", "program": "dft", "known_error": "In our tests on 11 semiconductors with no atom heavier than tellurium, r²SCAN's split-off energies were typically 5% under the measured ones (in Carrier and Wei, arXiv:cond-mat/0403409), while its gaps are usually too narrow, and its spin splittings have had only one test against measurement (Sakano et al., arXiv:1205.3005)."}, "notes": ["The bands, and so the gap, were made self-consistent with spin–orbit coupling, with no atom moved.", "The crystal has an inversion, which with time reversal keeps every level twofold, so no band's spins are split.", "Coordinates of k are in the reciprocal axes of the conventional cell.", "The remaining notes are on the crystal's structure and ground state.", "A crystal with this formula and space group has been made, but this one began from another, predicted structure, and needn't have the same arrangement of atoms.", "The gap in r²SCAN is typically 20 to 30% too narrow, by our tests."], "values": {"r²SCAN_gap_without_the_coupling_eV": 4.98, "r²SCAN_gap_with_the_coupling_eV": 4.98, "valence_top_at": "zone-boundary point k = (0.5, 0, 0)", "conduction_bottom_at": "Γ", "valence_spin_splitting_meV": 0, "valence_spin_splitting_coefficient_α_eV_Å": 0, "conduction_spin_splitting_meV": 0, "conduction_spin_splitting_coefficient_α_eV_Å": 0}, "measured": ["Measured: optical gap 4.94 eV (undoped, indirect-allowed Tauc plot, diffuse reflectance).", "Measured: optical gap 4.94 eV (undoped, indirect Tauc plot, diffuse reflectance)."], "structure": {"cell": {"a": 4.28, "b": 10.501, "c": 10.494, "beta": 90.72}, "sites": [["La", "4e", 0.2398, 0.0626, 0.139], ["La", "4e", 0.2447, 0.7081, 0.0787], ["Si", "4e", 0.3325, 0.1359, 0.7004], ["O", "4e", 0.2322, 0.2476, 0.2987], ["O", "4e", 0.2336, 0.5137, 0.2216], ["O", "4e", 0.2471, 0.5973, 0.4821], ["O", "4e", 0.2617, 0.1863, 0.5557], ["O", "4e", 0.2928, 0.6339, 0.7675]], "relaxed_in": "r²SCAN", "starting_structure": "a calculated one from the Alexandria database"}, "ground_state": {"method": "r²SCAN", "program": "dft", "energy_above_hull_meV_per_atom": 66, "magnetic_order": "none"}, "notes_on_the_results": {"notes": ["Without the coupling, neither edge is a threefold level that lies clear of the other bands, so no split-off energy is given.", "The remaining notes are on the crystal's structure and ground state.", "The crystal lies 66 meV per atom above another structure of this formula, one from the Materials Project in space group P2_1/c too but with its atoms arranged differently."]}, "run_times": {"this_property": ["r²SCAN+SOC single point with band energies (32 atoms, 24 k-points, with a search for the band edges over many further k-points): 41 s on 16 vCPUs (AMD EPYC)."]}}